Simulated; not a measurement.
{"formula": "Cd2SiO4", "space_group": "Fddd", "property": "relaxed structure and ground state", "method": {"name": "optB86b-vdW", "program": "VASP 6.6.1", "in_general": "The crystal is relaxed with density functional theory in VASP, a plane-wave PAW code, using optB86b-vdW, a nonlocal van der Waals functional, with spin. DFT starts from a learned potential's guess (PET-MAD or PET-OMat) where that lies near the starting structure, and from the starting structure too where the guess goes far. A few collinear magnetic orders are tried wherever a moment survives, and the relaxation keeps the starting symmetry unless such an order lowers it. All this is at 0 K, for perfectly ordered crystals, without zero-point energy, spin–orbit coupling or a Hubbard U. VASP gives the energies, forces and stresses, and our own optimiser moves the atoms and the cell, with the stress corrected for the finite cutoff."}, "structure": {"origin_choice": 2, "cell": {"a": 6.035, "b": 9.841, "c": 11.912}, "sites": [["Cd", "16f", 0.125, 0.4415, 0.125], ["Si", "8a", 0.125, 0.125, 0.125], ["O", "32h", 0.0305, 0.27, 0.4493]], "relaxed_in": "optB86b-vdW", "starting_structure": "a calculated one from the Materials Project", "before_relaxation": {"space_group": "Fddd", "origin_choice": 2, "cell": {"a": 6.018, "b": 9.836, "c": 11.923}, "sites": [["Cd", "16f", 0.125, 0.4408, 0.125], ["Si", "8a", 0.125, 0.125, 0.125], ["O", "32h", 0.0307, 0.2712, 0.4487]]}}, "values": {"volume_Å3_per_atom": 12.63, "density_g_per_cm3": 5.95, "formation_energy_eV_per_atom": -1.962, "band_gap_eV": 1.59, "least_direct_gap_eV": 1.69, "magnetic_order": "none"}, "notes_on_the_results": {"notes": ["Relaxed Cd₂SiO₄: space group Fddd, 14 atoms in the primitive cell, 12.63 Å³ per atom, 5.95 g/cm³", "Neighbours: Cd has 6 O (2 at 2.20, 2 at 2.39 and 2 at 2.45 Å) [distorted CdO₆ trigonal prism]. Si has 4 O at 1.65 Å [SiO₄ tetrahedron, angles 103 to 115°]. O has 1 Si at 1.65 Å and 3 Cd (1 at 2.20, 1 at 2.39 and 1 at 2.45 Å). The shortest Cd–Si distance is 3.11 Å and Cd–Cd 3.29 Å.", "Formation energy: −1.962 eV per atom, from hcp Cd (space group P6_3/mmc), Si (space group Fd-3m) and O₂ molecules.", "Magnetism: no moments survive from a start with parallel spins.", "Band gap (optB86b-vdW): 1.59 eV, indirect, from a point near k = (0, 0, 0.67) to Γ. The least direct gap is 1.69 eV, at Γ. Here k is in the reciprocal axes of the conventional cell."]}, "run_times": {"this_calculation": ["VASP, optB86b-vdW single point, 2 runs (14 atoms): 53 s (32 k-points, spin-polarised, light settings) and 79 s (5×5×5 k-mesh) on 16 vCPUs (AMD EPYC).", "The learned potential PET-OMat, finite-difference Hessian to precondition DFT's relaxation (14 atoms): 11 s on 4 vCPUs (AMD EPYC).", "VASP, optB86b-vdW relaxation (14 atoms, 32 k-points, 3 steps): 2.0 min on 16 vCPUs (AMD EPYC).", "VASP, optB86b-vdW single point with band energies (14 atoms, 63 k-points, bands at 101 k-points): 2.2 min on 16 vCPUs (AMD EPYC).", "Together these used 1.7 vCPU-hours."]}}